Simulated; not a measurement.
{"formula": "InSnVCl6", "space_group": "P312", "property": "band gap", "method": {"name": "HSE06, without phonons or spin–orbit coupling, but for the values that name the coupling", "program": "dft", "known_error": "In our tests on 44 magnetic insulators of 3d metals, HSE06 missed the measured gap, mostly an edge of absorption, by 0.7 eV on average, and was usually too wide."}, "notes": ["The least direct gap is taken within one spin.", "HSE06's band edges were sought on its k-mesh, at points where the ground state's bands lie at or near their edges, and where its own levels pointed to a narrower gap. So a place that symmetry doesn't fix is usually taken from those bands, and is only rough.", "HSE06 can hold up moments and open a false gap in a compound that is really a metal, as many with one d electron or a mixed valence are.", "That is with the moments along c, and is only an estimate, since a magnet's band edges may be other states in the two methods.", "Coordinates of k are in the reciprocal axes of the conventional cell.", "The remaining notes are on the crystal's structure and ground state.", "r²SCAN+U+rVV10 can choose the wrong magnetic order, or give one to a crystal that really has none."], "caution": "The crystal's structure or ground state is in some doubt; see the notes after the results.", "values": {"band_gap_eV": 1.66, "gap_type": "indirect", "valence_top_at": "near k = (0.33, 0, 0)", "conduction_bottom_at": "near k = (0.65, −0.31, 0.03)", "least_direct_gap_eV": 1.71, "least_direct_gap_at": "M", "band_gap_with_spin_orbit_eV": 1.65, "sizes_of_the_largest_moments_within_atomic_spheres_μB": {"V": 1.77}}, "structure": {"cell": {"a": 6.878, "c": 6.386}, "sites": [["In", "1a", 0, 0, 0], ["Sn", "1d", "1/3", "2/3", 0.5], ["V", "1f", "2/3", "1/3", 0.5], ["Cl", "6l", 0.388, 0.0438, 0.7194]], "relaxed_in": "r²SCAN+U+rVV10 (U = 1 eV on V)", "starting_structure": "a calculated one from the Alexandria database"}, "ground_state": {"method": "r²SCAN+U+rVV10", "program": "dft", "energy_above_hull_meV_per_atom": 137, "band_gap_eV": 0.53, "band_gap_with_spin_orbit_eV": 0.52, "magnetic_order": "ferromagnetic", "kind_of_order_is_decided_in_this_method": false}, "notes_on_the_results": {"notes": ["Both edges belong to the majority spin.", "The gap with spin–orbit coupling is HSE06's, less the 0.01 eV that the coupling takes from the gap in r²SCAN+U+rVV10 on this structure.", "The remaining notes are on the crystal's structure and ground state.", "The magnetic order is undecided, since the lowest states are too close to rank with confidence.", "The gap depends on the order: in r²SCAN+U+rVV10 and on the same k-points, another state, with opposed spins and no net moment, has a gap that is 0.17 eV wider."]}, "run_times": {"this_property": ["HSE06 single point with band energies (9 atoms, 36 k-points, bands at 3 k-points, spin-polarised): 68 s on 16 vCPUs (Intel Xeon)."]}}